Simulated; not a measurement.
{"formula": "LaMg2Ga6", "space_group": "Immm", "property": "optical response and colour of a metal", "method": {"name": "r²SCAN", "program": "dft", "known_error": "In our tests on 21 metals, its reflectance near 633 nm missed the measured one by 4 percentage points in the median, but by 19 to 28 in copper, TiN and AuAl₂, and in an earlier test by 38 in VN."}, "notes": ["The spectrum is that of independent particles, without local fields or spin–orbit coupling. The free electrons' damping isn't calculated, but taken as 0.1 eV. The transitions between bands are smeared by 0.1 eV, and their lifetimes, which would smooth peaks and dips, are left out.", "A reflectance is a flat surface's at normal incidence, and the colour is that of its mirror reflection in daylight. They and ε are means over polarisations. The film is free-standing and has that mean ε, and the sunlight is AM1.5G. The sphere is far smaller than the wavelength, and a value for a range is a mean over photon energy. The dip is the lowest clear local minimum from 390 to 750 nm, and its place is only rough.", "r²SCAN misplaces the f levels of La, so the transitions from or to them are unreliable.", "The lowest plasmon is taken as the first energy at which ε₁ rises through zero with an ε₂ under 2, or under 5 if that zero is sharp. The strongest peak of energy loss can lie far higher. Over 8 eV ε₁ often grazes zero, so the plasmon can be many eV wide, and another zero could have counted. Its energy hasn't been tested against measurement."], "structure": {"cell": {"a": 4.219, "b": 7.225, "c": 12.103}, "sites": [["La", "2a", 0, 0, 0], ["Mg", "4j", 0.5, 0, 0.3828], ["Ga", "4h", 0, 0.1742, 0.5], ["Ga", "8l", 0, 0.3087, 0.3071]], "relaxed_in": "r²SCAN", "starting_structure": "a calculated one from the Alexandria database"}, "values": {"unscreened_plasma_energy_of_free_electrons_eV": 3.67, "least_unscreened_plasma_energy_over_polarisations_eV": 3.29, "polarisation_of_plasmon_and_onset": "along c", "lowest_plasmon_eV": 13.1, "interband_onset_eV": null, "reflectance_percent": {"450 nm": 60, "550 nm": 63, "633 nm": 62, "650 nm": 62}, "permittivity_at_633_nm": {"ε1": 1.9, "ε2": 37}, "dip_in_reflectance": {"wavelength_nm": 470, "reflectance_percent": 59}, "interband_ε2": {"0.5 eV": 33, "0.75 eV": 26, "1 eV": 32, "1.25 eV": 37, "1.5 eV": 35, "2 eV": 36, "3 eV": 23, "5 eV": 5.4}, "colour_CIELAB": {"L*": 83, "a*": -1, "b*": 2, "C*": 2}, "sunlight_absorbed_by_an_opaque_piece_percent": 39, "daylight_through_a_10_nm_film_percent": 13, "width_of_hyperbolic_range_eV": 0.0, "absorption_of_a_small_sphere_in_water_um2_per_um3": {"400 to 700 nm": 9.6, "700 to 1350 nm": 3.3}, "mean_interband_ε2_from_800_to_2500_nm": 32}, "ground_state": {"method": "r²SCAN", "program": "dft", "energy_above_hull_meV_per_atom": 47, "magnetic_order": "none"}, "notes_on_the_results": {"notes": ["The free electrons' plasma energy is 3.67 eV (3.7 along a, 3.3 along b and 4.0 along c). The plasmon is given for light polarised along c, where the crystal conducts best. That polarisation's ε₁ first rises through zero at 0.70 eV, but with an ε₂ of 34 that is too damped to count as a plasmon. The lowest zero that is sharp, or has little loss, is the plasmon at 13.10 eV.", "Up to 8 eV, the mean ε₂ of the transitions between bands has a local peak of 37 at 1.8 eV. For light polarised along c, the ε₂ of the transitions between bands is already over 1 at 0.3 eV, the lowest energy that is looked at, so no onset is given. A clear window, in which it stays under 1 just above the plasmon, is looked for only where the plasmon lies under 5 eV.", "At 633 nm, by axis, ε is 10 + 32i along a, −5.8 + 40i along b and 1.4 + 38i along c. Depending on the polarisation, it reflects 57% along a, 67% along b and 63% along c, a contrast of 9 points by the unrounded values.", "The absorption of a small sphere of it in water has no strong, clear peak between 0.5 and 5 eV, but rises to 65 μm² per μm³ by 5 eV. The sphere's plasmon needs ε₁ near −3.5 and a small ε₂.", "From 1.88 eV to 2.21 eV, ε₁ is negative for one polarisation and positive for another, and that is the widest of several such stretches. But to count as hyperbolic it has to be larger in size than ε₂ in both, and no such range is 0.05 eV wide. Within that stretch it comes nearest at 2.04 eV, where ε is 7.8 + 34i along a, −8.3 + 35i along b and −1.5 + 38i along c."]}, "run_times": {"this_property": ["r²SCAN single point with independent-particle optics (9 atoms, 324 k-points, 162-point k-mesh for the optics, 122 bands, k·p interpolation between the k-points): 68 s on 4 vCPUs (AMD EPYC)."]}}